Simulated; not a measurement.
{"formula": "YCuIn2", "space_group": "I4/mmm", "property": "optical response and colour of a metal", "method": {"name": "r²SCAN", "program": "dft", "known_error": "In our tests on 21 metals, its reflectance near 633 nm missed the measured one by 4 percentage points in the median, but by 19 to 28 in copper, TiN and AuAl₂, and in an earlier test by 38 in VN."}, "notes": ["The spectrum is that of independent particles, without local fields or spin–orbit coupling. The free electrons' damping isn't calculated, but taken as 0.1 eV. The transitions between bands are smeared by 0.1 eV, and their lifetimes, which would smooth peaks and dips, are left out.", "A reflectance is a flat surface's at normal incidence, and the colour is that of its mirror reflection in daylight. They and ε are means over polarisations. The film is free-standing and has that mean ε, and the sunlight is AM1.5G. The sphere is far smaller than the wavelength, and a value for a range is a mean over photon energy.", "r²SCAN puts the filled d bands of Cu too high, so any transitions from them begin too low, in a true metal by some tenths of an eV.", "The lowest plasmon is taken as the first energy at which ε₁ rises through zero with an ε₂ under 2, or under 5 if that zero is sharp. The strongest peak of energy loss can lie far higher. Over 8 eV ε₁ often grazes zero, so the plasmon can be many eV wide, and another zero could have counted. Its energy hasn't been tested against measurement."], "values": {"unscreened_plasma_energy_of_free_electrons_eV": 4.78, "least_unscreened_plasma_energy_over_polarisations_eV": 3.51, "polarisation_of_plasmon_and_onset": "across c", "lowest_plasmon_eV": 12.13, "interband_onset_eV": null, "reflectance_percent": {"450 nm": 62, "550 nm": 63, "633 nm": 61, "650 nm": 61}, "permittivity_at_633_nm": {"ε1": -5.1, "ε2": 25}, "interband_ε2": {"0.5 eV": 47, "0.75 eV": 43, "1 eV": 46, "1.25 eV": 47, "1.5 eV": 33, "2 eV": 25, "3 eV": 12, "5 eV": 7.5}, "plasmonic_quality_−ε1/ε2_at_633_nm": 0.2, "colour_CIELAB": {"L*": 83, "a*": -1, "b*": 1, "C*": 2}, "sunlight_absorbed_by_an_opaque_piece_percent": 35, "daylight_through_a_10_nm_film_percent": 19, "width_of_hyperbolic_range_eV": 0.0, "absorption_of_a_small_sphere_in_water_um2_per_um3": {"400 to 700 nm": 15, "700 to 1350 nm": 3.9}, "mean_interband_ε2_from_800_to_2500_nm": 43}, "structure": {"cell": {"a": 4.591, "c": 16.215}, "sites": [["Y", "4e", 0, 0, 0.1376], ["Cu", "4d", 0, 0.5, 0.25], ["In", "4c", 0, 0.5, 0], ["In", "4e", 0, 0, 0.3449]], "relaxed_in": "r²SCAN", "starting_structure": "a calculated one from the Alexandria database"}, "ground_state": {"method": "r²SCAN", "program": "dft", "energy_above_hull_meV_per_atom": 20, "magnetic_order": "none"}, "notes_on_the_results": {"notes": ["The free electrons' plasma energy is 4.78 eV (5.3 across c and 3.5 along c). The plasmon is given for light polarised across c, where the crystal conducts best. With the transitions between bands, the lowest plasmon lies at 12.13 eV, where that polarisation's ε₁ rises through zero and ε₂, with the free electrons' part, is 0.36.", "For light polarised across c, the ε₂ of the transitions between bands is already over 1 at 0.3 eV, the lowest energy that is looked at, so no onset is given. A clear window, in which it stays under 1 just above the plasmon, is looked for only where the plasmon lies under 5 eV.", "At 633 nm, depending on the polarisation, it reflects 60% across c and 63% along c, a contrast of 2 points by the unrounded values.", "The absorption of a small sphere of it in water has no strong, clear peak between 0.5 and 5 eV, but rises to 74 μm² per μm³ by 5 eV. The sphere's plasmon needs ε₁ near −3.5 and a small ε₂.", "From 0.43 eV to 1.16 eV, ε₁ is negative for one polarisation and positive for another. But to count as hyperbolic it has to be larger in size than ε₂ in both, and no such range is 0.05 eV wide. Within that stretch it comes nearest at 0.86 eV, where ε is −9.7 + 40i across c and 14 + 61i along c."]}, "run_times": {"this_property": ["r²SCAN single point with independent-particle optics (8 atoms, 400 k-points, 200-point k-mesh for the optics, 117 bands, k·p interpolation between the k-points): 71 s on 4 vCPUs (AMD EPYC)."]}}